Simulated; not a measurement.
{"formula": "TlHgCl3", "space_group": "Pnma", "property": "relaxed structure and ground state", "method": {"name": "r²SCAN+D3", "program": "dft", "in_general": "The crystal is relaxed with density functional theory in a plane-wave PAW code, using r²SCAN+D3, with spin. That is r²SCAN, a meta-GGA functional, with the D3(BJ) correction for dispersion forces. DFT starts from a learned potential's guess (PET-MAD or PET-OMat) where that lies near the starting structure, and from the starting structure too where the guess goes far. A few collinear magnetic orders are tried wherever a moment survives, and the relaxation keeps the starting symmetry unless such an order lowers it. All this is at 0 K, for perfectly ordered crystals, without zero-point energy, spin–orbit coupling or a Hubbard U. D3 adds an attraction between pairs of atoms, whose strength goes by their elements and their numbers of neighbours. It is used with Becke–Johnson damping and without its three-body term. D4 has one, but its pair terms differ too, since they depend on charges and have other fitted numbers. In the binding between layers, chains or molecules, that difference outweighed the triples in about half of 38 crystals that we compared. For some elements the pairs' strength can change abruptly with the number of neighbours, which put steps of up to 75 meV per atom in the energies of their measured crystals as we scaled the cells. Such steps turned up with Cr, Mn, Fe, Co, Ni, Ge, Mo, Tc, Ru, Pd, In, Sn, W, Re, Tl and Pb, though seldom with some of them.", "caveats": ["Spin–orbit coupling, which is left out, may narrow this gap. In our tests on 202 insulators with thallium, pooled over methods from PBE and r²SCAN to hybrids and G₀W₀, it took 0.15 eV off the gap in the median, and up to 1.0."]}, "notes": ["The dispersion term of r²SCAN+D3 can change abruptly with an atom's number of neighbours. As we scaled measured crystals' cells, this put steps of up to 6 meV per atom in the energies of some with Tl. We didn't check this crystal or its elements' references for such a step. One could make its cell and energy wrong."], "caution": "Some of these results are doubtful; see the notes after them.", "values": {"volume_Å3_per_atom": 27.63, "density_g_per_cm3": 6.15, "formation_energy_eV_per_atom": -1.024, "band_gap_eV": 2.94, "least_direct_gap_eV": 2.94, "magnetic_order": "none"}, "structure": {"cell": {"a": 9.06, "b": 4.314, "c": 14.138}, "sites": [["Tl", "4c", 0.056, 0.25, 0.1694], ["Hg", "4c", 0.328, 0.25, 0.9513], ["Cl", "4c", 0.2256, 0.25, 0.7933], ["Cl", "4c", 0.3429, 0.25, 0.5135], ["Cl", "4c", 0.4575, 0.25, 0.1034]], "relaxed_in": "r²SCAN+D3", "starting_structure": "a calculated one from the Materials Project", "before_relaxation": {"space_group": "Pnma", "cell": {"a": 9.248, "b": 4.37, "c": 14.073}, "sites": [["Tl", "4c", 0.048, 0.25, 0.1662], ["Hg", "4c", 0.3273, 0.25, 0.9534], ["Cl", "4c", 0.2277, 0.25, 0.7953], ["Cl", "4c", 0.3445, 0.25, 0.5162], ["Cl", "4c", 0.4571, 0.25, 0.1034]]}}, "notes_on_the_results": {"notes": ["Relaxed TlHgCl₃: space group Pnma, 20 atoms in the primitive cell, 27.63 Å³ per atom, 6.15 g/cm³", "Neighbours: Tl has 9 Cl at 3.22 to 3.76 Å. Hg has 6 Cl (2 at 2.42 to 2.45 and 4 at 2.80 to 3.00 Å, the nearest two 174° apart). Cl1 has 1 Hg at 2.42 Å and 4 Tl (2 at 3.38 and 2 at 3.41 Å). Cl2 has 2 Hg at 2.80 Å (101° apart) and 3 Tl (2 at 3.22 and 1 at 3.23 Å). Cl3 has 3 Hg (1 at 2.45 and 2 at 3.00 Å) and 2 Tl at 3.33 and 3.76 Å. The shortest Tl–Hg distance is 3.95 Å.", "Formation energy: −1.024 eV per atom, from hcp Tl (space group P6_3/mmc), solid Hg (space group R-3m) and Cl₂ molecules.", "D3's coefficients for Tl aren't steady in this crystal. As its lengths go from 85% to 102%, their change moves D3's energy by 11.4 meV per atom, by the program s-dftd3. In our tests of HSE06+D3, crystals in which it moved by over 8 meV per atom typically came out 2% larger in volume than in r²SCAN+rVV10, and others 3% smaller. So this cell and its energy may be false.", "Magnetism: no moments survive from a start with parallel spins.", "Band gap (r²SCAN+D3): 2.94 eV, direct, at a point near k = (0, 0, 0.44). The valence bands are as high at a point near k = (0.08, 0, 0.22), to within 0.01 eV. Spin–orbit coupling, which is left out, may narrow this gap. In our tests on 202 insulators with thallium, pooled over methods from PBE and r²SCAN to hybrids and G₀W₀, it took 0.15 eV off the gap in the median, and up to 1.0. Here k is in the reciprocal axes of the conventional cell."], "on_the_method": {"caveats": ["D3's coefficients for Tl aren't steady in this crystal. As its lengths go from 85% to 102%, their change moves D3's energy by 11.4 meV per atom, by the program s-dftd3. In our tests of HSE06+D3, crystals in which it moved by over 8 meV per atom typically came out 2% larger in volume than in r²SCAN+rVV10, and others 3% smaller. So this cell and its energy may be false.", "D3's coefficients change steeply with this crystal's size, which may have given it a false cell, energy, modulus or magnetic order."]}}, "run_times": {"this_calculation": ["r²SCAN+D3 single point (20 atoms, 16 k-points, spin-polarised): 17 s on 4 vCPUs (AMD EPYC).", "r²SCAN+D3 relaxation, 2 runs (20 atoms): 15 s (72 k-points, 2 steps) and 20 s (16 k-points, 10 steps) on 16 vCPUs.", "r²SCAN+D3 single point with band energies (20 atoms, 16 k-points, bands at 60 k-points): 19 s on 16 vCPUs (AMD EPYC).", "r²SCAN+D3 single point with band energies (20 atoms, 16 k-points, bands at 16 k-points): 13 s on 4 vCPUs (AMD EPYC).", "s-dftd3, D3 dispersion energies at several volumes (20 atoms): 1 s on 4 vCPUs (AMD EPYC).", "Together these used 16 vCPU-minutes."]}}